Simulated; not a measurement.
{"film": "amorphous In₂O₃", "defect": "an oxygen vacancy", "method": "Plane-wave PAW DFT in VASP 6.6.1, with the potentials In_d, Ga_d_GW, Zn, O and H, at 450 eV, in a periodic amorphous cell of about 72 metal atoms, made self-consistent at the one k-point (¼, ¼, ¼). Each run begins with a rough one in PBEsol, which in a charged cell gives a BRMIX warning, as it starts from neutral atoms. Every run is a single point at a structure that r²SCAN relaxed in our DFT code, in a cell that a learned potential had quenched. A defect's structure is a minimum from a search about one site. It needn't be the lowest there, nor its charge the stable one. The cell has one defect for about 100 O, and a uniform background cancels any charge. Its O are matched to the perfect film's by the least movement, which also names any vacant site, and a distance from the defect is from the nearest of that site and its H. r²SCAN and LAK are meta-GGAs, and HSE06 is a screened hybrid. A quadrupole coupling, as NMR sees it, is C_Q = eQV_zz/h, where V_zz is the largest principal value in size of the electric field gradient at the nucleus, with the atoms at rest and no spin. η is that tensor's asymmetry, from 0 to 1, and near 1 the sign of C_Q means little. Q is 2.85783 for ²H, −25.58 for ¹⁷O, 772 for ¹¹⁵In, 107 for ⁷¹Ga and 122 for ⁶⁷Zn, in mb (Pyykkö, Mol. Phys. 116, 1328, 2018), the last good to 8%. The cores are frozen, so their polarisation is left out. The atoms described are any H, any hydroxyl's O, the nearest metal to any H on metal and, where electrons are trapped, the nearby metal or pair of metals whose spheres gain most s electrons in r²SCAN. Beside an H, those must also match the metals that hold the electrons in our DFT code. If that leaves no O or no metal, the most changed one is added, which is that within 4 Å whose 1s level the defect moves most, up or down. In, Ga and Zn count as bonded to O within 2.65, 2.35 and 2.5 Å, and to H within 2.45, 2.2 and 2.25, and H to O within 1.3.", "film's_making": "The film is modelled by 7 cubic, periodic and stoichiometric cells of 180 atoms, with no surface and no hydrogen of their own. A learned potential cooled each from a melt, at 30 K/ps from 1,900 to 700 K, at no pressure. Most compositions were cooled more slowly, but those like this one then tend to crystallise. 5 more of this film's cells were dropped for beginning to crystallise. r²SCAN relaxed the cells to zero pressure, though a cube keeps a shear stress of about 1 GPa, and aged them: it put a vacancy (neutral, and +2) or a proton at each O, or a hydride beside each metal atom, relaxed, undid that and relaxed again, and kept any form that was over 0.04 eV lower with no O–O or metal–metal bond. A wider search can still find lower ones. A sputtered or ALD film isn't made so, and its structure may differ.", "known_errors": "Against PySCF's r²SCAN with all electrons in 11 small molecules, the gradients at In, Ga and Zn were on average 10 to 12% too small with the usual potentials, and 2 to 4% with semicore ones, which free the next s and p shells. With either they were about 4% too small at O, and 3% too large at H. In four cells of amorphous InGaZnO₄, semicore potentials raised In's by 10%, Ga's by 9% and Zn's by 4%. No value here is corrected for that. In five defects' cells with the usual potentials, a cutoff of 600 eV or four k-points moved an element's in r²SCAN by under 1% on average. No larger cell was tried, and no second code has repeated a film.", "lab_check": "Against seven measured couplings of Zn, Ga and O in crystalline oxides and hydroxides, r²SCAN's median miss was 20%, which misses our bar of 15%, LAK's 20% and HSE06's 18%. r²SCAN's were 20 to 26% too small at three Ga, 43% at the one Zn, and up to 17% too large at three O. With semicore potentials, which we tried afterwards, its median miss was 18%. We found none at In or H, or in a film.", "series": "Quadrupole couplings: oxygen vacancies in amorphous In₂O₃", "cell": {"name": "cell 2, site 152", "atoms_with_no_defect": "In72 O108", "side_Å": 13.55, "film's_density_g/cm³": 6.77}, "charge": "0", "metals_about_the_vacant_site_in_the_perfect_film": "In4", "atoms_within_4_Å_of_the_defect_or_described_below,_by_their_numbers_in_this_cell,_xyz_in_Å": "the vacant site: 0.00 0.00 0.00; In 55: -0.68 -0.51 -1.54; In 3: 0.68 -1.76 0.57; O 112: -2.17 -0.32 0.73; In 18: -1.31 1.03 1.97; O 82: 0.62 1.69 2.01; In 42: 1.71 2.45 0.22; O 113: 2.47 -1.40 -0.99; O 91: -2.01 1.03 -2.06; O 151: -0.77 -2.46 1.88; O 169: 0.57 -0.34 -3.18; O 111: -0.92 -2.65 -1.70; O 109: -0.23 3.30 -0.09; O 142: 2.09 1.95 -1.77; O 125: 2.34 -1.53 1.87; In 61: 3.62 -0.53 0.57; In 33: -3.66 0.20 -0.63; In 4: 2.61 -0.01 -2.66; O 115: 3.44 1.50 0.84; In 35: -2.75 -1.85 2.12; In 0: -1.93 3.11 -1.44", "about_this_form": ["In r²SCAN this form's highest filled level lies over the conduction edge or within 0.3 eV of it, so in a larger cell the band may take its electrons."], "nuclei": [{"nucleus": "¹⁷O of atom 112", "is": "the most changed O within 4 Å", "neighbours_(and_how_many_O_each_metal_has)": "In at 2.04 Å (4 O), In at 2.08 Å (6 O), In at 2.15 Å (5 O)", "from_the_defect_Å": 2.31, "in_the_perfect_film": "In at 2.02 Å (5 O), In at 2.03 Å (6 O), In at 2.06 Å (5 O)", "moved_from_there_Å": 0.43, "in_the_perfect_film_in_r²SCAN": {"C_Q_MHz": 5.49, "η": 0.16}, "C_Q_MHz": {"r²SCAN": 3.62, "LAK": 3.43, "HSE06": 3.92}, "η": {"r²SCAN": 0.55, "LAK": 0.57, "HSE06": 0.53}}, {"nucleus": "¹¹⁵In of atom 3", "is": "a metal with a share of the trapped electrons", "neighbours": "O at 2.08, 2.12, 2.31 and 2.39 Å; nearest metal In at 2.80 Å", "from_the_defect_Å": 1.97, "in_the_perfect_film": "O at 2.08, 2.12, 2.17, 2.21, 2.22 and 2.51 Å; nearest metal In at 3.18 Å", "moved_from_there_Å": 0.19, "s_electrons_gained_in_r²SCAN": 0.14, "in_the_perfect_film_in_r²SCAN": {"C_Q_MHz": 218, "η": 0.15}, "C_Q_MHz": {"r²SCAN": 294, "LAK": 298, "HSE06": 317}, "η": {"r²SCAN": 0.34, "LAK": 0.42, "HSE06": 0.39}}, {"nucleus": "¹¹⁵In of atom 55", "is": "a metal with a share of the trapped electrons", "neighbours": "O at 2.07, 2.11 and 2.16 Å; nearest metal In at 2.80 Å", "from_the_defect_Å": 1.76, "in_the_perfect_film": "O at 2.07, 2.07, 2.14, 2.17 and 2.32 Å; nearest metal In at 3.06 Å", "moved_from_there_Å": 0.48, "s_electrons_gained_in_r²SCAN": 0.11, "in_the_perfect_film_in_r²SCAN": {"C_Q_MHz": 203, "η": 0.91}, "C_Q_MHz": {"r²SCAN": 233, "LAK": 226, "HSE06": 243}, "η": {"r²SCAN": 0.59, "LAK": 0.67, "HSE06": 0.63}}], "other_atoms_within_4_Å": {"columns": "the atom (and its neighbours), its distance from the defect in Å, C_Q in MHz in the perfect film in r²SCAN, the same here in r²SCAN, LAK and HSE06, and η here in r²SCAN", "rows": ["In 18 (4 O, was 5 O) 2.58 -388 287 284 302 0.83", "O 82 (In3) 2.69 6.03 6.18 5.81 6.45 0.60", "In 42 (5 O) 3.00 267 306 302 319 0.46", "O 113 (In4) 3.00 -2.12 3.59 3.50 4.04 0.53", "O 91 (In4) 3.06 2.88 -3.06 -2.83 -3.21 0.87", "O 151 (In3) 3.19 4.96 4.56 4.09 4.85 0.59", "O 169 (In3) 3.25 5.75 5.71 5.20 5.98 0.19", "O 111 (In3, was In4) 3.28 3.10 4.09 3.80 4.24 0.15", "O 109 (In4) 3.31 -2.21 -2.98 -2.84 -3.12 0.31", "O 142 (In3) 3.36 5.98 5.66 5.13 6.01 0.33", "O 125 (In3, was In4) 3.36 1.51 3.31 3.00 3.62 0.26", "In 61 (4 O, was 5 O) 3.70 -201 209 206 218 0.74", "In 33 (6 O) 3.72 176 161 161 169 0.42", "In 4 (6 O) 3.73 -144 -174 -174 -183 0.73", "O 115 (In3) 3.85 6.00 4.98 4.57 5.24 0.66", "In 35 (5 O) 3.93 -279 -248 -245 -264 0.83", "In 0 (6 O) 3.94 -200 -174 -172 -187 0.45"]}, "run_times": ["r²SCAN ground state, with core levels and field gradients, in VASP, 2 runs (179 to 180 atoms): 373 to 587 s each on 16 vCPUs (AMD EPYC).", "LAK ground state, with core levels and field gradients, in VASP (179 atoms): 717 s on 16 vCPUs (AMD EPYC).", "HSE06 ground state, with core levels and field gradients, in VASP (179 atoms): 2,241 s on 16 vCPUs (Intel Xeon)."]}